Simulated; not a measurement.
{"film": "Ir", "face": "Ir(100)", "precursor": "Ir(CH2CHCH2)3", "co_reactants": ["O3"], "about": "A calculated cycle of thermal atomic layer deposition (ALD), in growth on one face of the film itself, so it says nothing of nucleation on another material. Its values are calculated, and use a measurement only where they say so. The precursor and the process may never have been tried, and volatility wasn't calculated. * marks an adsorbed species, (g) a gas and (s) a solid. Formulas show which atoms are joined, and no multiple bonds.", "caveat": "In rev-vdW-DF2's tests of this slab with Cl, CO and an adatom, a finer k-mesh than the energies' moved an energy of adsorption by up to 0.009 eV (0.5%), a wider cell (where the site was the same) by 0.02 eV (0.9%), and more held layers by 0.06 eV (3.3%), where the percentages are of those energies' mean size. This face is as it was cut. A real clean Ir(100) takes on a denser, nearly hexagonal top layer, which many adsorbates undo, and which wasn't calculated.", "series": ["Thermal ALD on Ir(100) with O3, in which the metal's precursor changes", "Thermal ALD on Ir(100) from Ir(CH2CHCH2)3, in which the co-reactant changes", "Thermal ALD from Ir(CH2CHCH2)3 and O3, in which the film or its face changes"], "conditions": "Ir(CH2CHCH2)3 at 10 Pa for 2 s, then O3 at 100 Pa for 10 s, each followed by 5 s in vacuum.", "method": {"slab": "The slab was cut from the crystal at rev-vdW-DF2's lattice (a = 3.859 Å), and is 7.7 Å thick, with its lowest 60% of atoms held. In rev-vdW-DF2 its surface energy is 22% above that of the lowest face that was tried, (111).", "dft": "Plane-wave PAW DFT in our DFT code. Each adsorbed fragment and each step was calculated alone on a slab about 11 to 14 Å wide. Learned potentials proposed poses and paths, and rev-vdW-DF2 gave the structures and the adsorbates' harmonic vibrations. r²SCAN+rVV10, optB88-vdW and RPBE are single points on those. optB88-vdW is close kin to rev-vdW-DF2, so their agreement shows little. RPBE has no dispersion, and can leave a molecule unbound on those structures, which acts as a false barrier to its landing, so its kinetics means little for bulky precursors.", "network": "The steps were listed by rule: the loss of each ligand, the scissions of small fragments, chosen transfers of H and of ligands, and the ways to volatile products. A step outside that list may be faster. A metal complex or silane that any of our cycles doses is taken only in the pose in which it lands, even where a step makes it on the face. Some have a form that is lower by 0.2 to about 2 eV, so such a step can be far too slow. A larger ligand breaks down only by the one or two routes that a rough search with the learned potential PET-MAD found easiest, and takes H in one order. That choice matters: for one Ru precursor, adding other cycles' carbon fragments cut the growth 7 to 600 times, and the precursor's own deposition thousands of times.", "rates": "Harmonic transition-state theory, on the adsorbates' own modes less a saddle's lowest, with those under 50 cm⁻¹ raised to that, and ideal gases with their full entropy. There's no tunnelling, and equivalent paths count once. Diffusion and a molecule's landing in its adsorbed state are assumed to have no barrier. An atom joins or leaves a solid, with no barrier, as a bare adatom. On a flat face a lone one usually lies well above the solid, so the last ligand may leave more easily at a real step or island. A metal atom can also do so with one of the face's O, as at a kink, and in a further run with one halogen. Either can give etching, which may or may not be real. Where DFT's layers of a compound film's own elements, or of Al or Zn, gather into islands, atoms also pass straight between those and the solids, which can speed etching as well as growth, though a step's values are a lone adatom's. Other atoms first have to leave theirs.", "simulation": "Our own mean-field rate equations, with 15 sites a nm² and nothing fitted to measurements, ran from the clean face for up to 100 cycles. Residues can go on building up for thousands, so even a growth that isn't marked as still changing may later fall, or stop. By-products never return, one with a metal, Si or B but no C or H leaves no faster than its vapour pressure in that functional allows (where it isn't also a reactant, and the calculated solids and 100 Pa of O2 can make it up; RPBE's is often many powers of ten above the others', and can give false etching), and the face keeps its structure. In a cycle, residues stay on top and block the face, and a solid that their chemical potentials favour is only noted. The precursor was also run by itself, on the steps that all its cycles on this face share, and once more with its metal's carbides, nitrides, oxides and phosphides free to grow and one atomic layer of the film within reach. Any carbon of its own can also become graphite, with no barrier, in a third such run, and in no other. In those three its own O, and its N except on a nitride, are crowded as its other fragments are. No other solid has a surface of its own, so the model can miss the growth of an oxide that ends a real window. The cycles ended sooner only where they repeated exactly, or were very slow to integrate. Any others are marked as still changing if their deposit varied by over 5% plus 0.005 atoms a nm² in the last 30, unless they swing. A swing's mean can depend on the time steps. Bare foreign adatoms that are under 1e-20 a site name no solid, unless the face also holds islands of them, or bare carbon chains.", "crowding": "A fragment's binding weakens as in DFT's layers of it, or of one with the same two or more atoms other than H, and steeply beyond the densest, which a small cell can make too sharp for a large ligand. Any other, and NH3, is raised by the layer's spreading pressure times its van der Waals footprint, and if it's volatile by at most its binding. Any attraction in DFT's layers is left out, unless single atoms gather into islands. A gas with a calculated vapour pressure counts as volatile above 1e-4 Pa, a sharp switch that can itself start or stop the growth. Only this cycle's own layers lend their curves, so another cycle on this face may crowd the same fragment differently. A molecule that may lie on top of the layer takes almost no room, so one that evaporates slowly can pile up past a layer. A metal complex's saddle is raised as its reactants are, and any other by the mean of its two sides. There are no hydrogen bonds between unlike species, so NH3 and H2O are hindered too much. In 5678 of our rev-vdW-DF2 calculations of a fragment or a saddle in a layer of another, made after this rule was chosen, the mean rise was 0.52 eV, and 0.80 eV by this rule, whose mean error was 0.50 eV (77% of the rises' mean size). 40% of those layers were of O, CO, Cl or F, and 75% on pure metals. A full layer can jam, since a step's products need their whole size in it, which can give a false lack of growth. Growth can be very sensitive to those sizes: making one residue 7% smaller cut one cycle's a hundredfold, and giving fragments that differ only in H their own sizes, in place of one, moved some onsets by over 200 K, in several functionals alike. The model also assumes that H crowds only H, that bare metal atoms crowd only each other, that a co-reactant's own O, N, halogen, Si, B, Al or Zn species crowd only each other (but for O beside a halide or oxide precursor), and that all the rest crowd each other. In DFT's layers those groups do crowd each other. The assumption stands in for a real layer's defects and for reactions on top of it, so the groups' amounts can add up to more than a real face holds. One further run has a single group. Where a layer was calculated in two cells, and its lone fragment binds more strongly in the wider one than in the narrower, that gain is left out, as is any smaller repulsion."}, "checks_against_measurements": ["This model missed our pass mark against published processes (70% of each outcome right, and temperatures within 50 K, better than guessing their median and 75% in order). So did an earlier version, whose cases guided its changes. It ran at its own doses, on flat faces, and is fitted to no case, but wasn't built blind to any. Growth counted, self-limited or not, at any temperature that the paper tried, unless one foreign solid stayed favoured. The figures are rev-vdW-DF2's. Its new cases are too few for a pass. Of 6 processes that grew the metal, it grew it in 3, but all of those are just old cases with one more dose. In 6 that grew an oxide or a nitride, it grew no metal, but nothing else either. For 7 precursors, its temperatures of decomposition were a mean 219 K from the published ones (42% of the absolute temperature; +162 K with its sign), or 120 K (23%; +40 K) if their carbon can become graphite, against 85 K for guessing their median. Many of the published ones are only upper bounds, and one is disputed. On the old cases, which are no test of the changes, it grew the metal in 19 of the 24 that did (RPBE in 4, and rev-vdW-DF2 in 2 if every adsorbate crowds every other), and wrongly in 3 of the 11 that didn't. It was off by 78 K (16%; +58 K) in 18 lowest reported temperatures of growth, against 47 K for guessing, and by 267 K (50%; +255 K) in 8 of decomposition, or 126 K (24%; +37 K) with graphite, against 86 K. Temperatures outside 50 to 650 °C count as those ends, and without graphite 9 of the 15 precursors didn't decompose below 650 °C. Most of the processes that grew the metal burn the ligands of Ru, Rh or Ir, and none confirms the model's growth from a chloride, or of a silicide or an aluminide.", "The model also missed our pass mark on published processes for Co, Cu, Ni, Pt, W and four nitrides, with no silicide or aluminide among them. They were listed beforehand, but the model was then changed after runs on closely related cycles, and a few weren't calculated. In rev-vdW-DF2 it grew the metal in 13 of 15 that did (7 if every adsorbate crowds every other, and 4 in RPBE), though two of those were only a Cu precursor's own decomposition. The count stayed at 13 until more of nitrogen's steps were added, which made it 14, but that came after these results had been seen, so the gain is no test. It grew the metal in just 2 of 12 more that had been set aside as poorer tests. It grew a conducting nitride in 2 of 10 that did, and only from 450 °C. Of 28 that gave an oxide, another nitride or nothing, it wrongly grew the conductor in 11 (4 with that crowding), and nothing in 14. With O₂ or O₃ as the only co-reactant, all 12 processes of Co, Cu, Ni and W really gave oxides, but it gave the metal in 7. It was off by a mean 122 K (23% of the absolute temperature; +89 K with its sign) in 11 lowest reported temperatures of growth, most of all on the nitrides, against 79 K for guessing their median. In 11 temperatures of decomposition, many only bounds and none on Cu or Ni, it was off by 264 K (51%; +264 K), or 135 K (26%; +84 K) with graphite, against 66 K. Those figures count as 650 °C the 2 that didn't grow below that, and the 7 that didn't decompose (1 with graphite).", "Against the tabulated enthalpies of 26 whole reactions of 12 precursors (halides, carbonyls and RuO₄), for each molecule of precursor, the mean absolute error was 1.57 eV (47% of the mean size) in rev-vdW-DF2, 1.59 (47%) in r²SCAN+rVV10, 1.94 (57%) in optB88-vdW and 1.76 (52%) in RPBE. Every one was too far uphill in every method, so the methods' spread doesn't show this error. VASP repeated three of them in all but RPBE, and was a further 0.05 to 0.36 eV uphill (2% to 13% of the error). In rev-vdW-DF2, 93 differences between them of over 0.3 eV (5.1 on average) were 15% off, and 95% had the right sign. So rev-vdW-DF2 missed our pass mark (0.5 eV and 15%). For 3 that burn two precursors' ligands, the mean absolute error was 5.53 eV (8.9% of the mean size) in rev-vdW-DF2, 4.46 (7.1%) in r²SCAN+rVV10, 5.67 (9.1%) in optB88-vdW and 4.88 (7.8%) in RPBE. So rev-vdW-DF2 missed our pass mark (the same).", "Against 15 barriers of small molecules on Ru, Rh, Ir and NiAl, derived from measurements (three are those of functionals that match molecular beams, one of them RPBE), the mean absolute error was 0.41 eV (46% of the mean size) in rev-vdW-DF2, 0.50 (55%) in r²SCAN+rVV10, 0.35 (39%) in optB88-vdW and 0.16 (18%) in RPBE. On average rev-vdW-DF2 put the 7 from the gas 0.56 eV (77%) too low, the 5 splittings on the surface 0.29 eV (31%) too low and the 3 recombinations 0.28 eV (22%) too high. In rev-vdW-DF2, 29 differences between them of over 0.2 eV (0.87 on average) were 58% off, and 86% had the right sign. So rev-vdW-DF2 missed our pass mark (0.2 eV and 25%, with differences under 50% off and 85% right in sign). RPBE met it. Trends between faces are barely tested. No measured case had a halogen, a precursor or a large ligand, or was on Mo or a silicide.", "Against 9 binding energies of H, O and small molecules on Ru, Rh and Ir, derived from measurements, the mean absolute error was 0.33 eV (29% of the mean size) in rev-vdW-DF2, 0.49 (43%) in r²SCAN+rVV10, 0.33 (29%) in optB88-vdW and 0.29 (25%) in RPBE. In rev-vdW-DF2, all of them were too strong. RPBE's error is mostly that of NH₃ and two alkanes, which it binds too weakly or not at all. In rev-vdW-DF2, 7 differences between them of over 0.2 eV (0.61 on average) were 25% off, and 100% had the right sign. So rev-vdW-DF2 missed our pass mark (0.2 eV and 25%, with differences under 50% off and 85% right in sign). Trends between faces are barely tested. No measured case had a halogen, a precursor or a large ligand, or was on Mo or a compound."], "this_network": {"fragments": 59, "steps": {"with a saddle": 110, "with no saddle on their lowest proposed path": 2, "with an estimated top": 5, "dropped, since a fragment of theirs falls apart by itself": 2, "left out for want of a value": 1}, "layers": 11, "left_out": ["C2H5* → CH3* + CH2*"]}, "how_steps_are_given": "Each functional's list is the reaction energy and the barrier (electronic, in eV), and log10 of the rate constant per second at 200, 300 and 400 °C. All are for the bare face, and count from reactants that lie apart, so crowding changes them. A rate is the constant times each reactant's coverage, and a landing's is for one site at its dose's pressure. The bonds and the prefactor are rev-vdW-DF2's, and the prefactor goes with the electronic barrier at 300 °C. The lists of fastest steps rank only scissions, chosen transfers and desorption, and not additions or most other reverse steps, which may be faster.", "cycle": {"simulation": "rev-vdW-DF2's at 250 °C", "outcome": "self-limited growth", "its last cycle's balance for each Ir atom, to two figures, without traces but with side reactions, which an endless supply of gas can make huge": "Ir(CH2CHCH2)3(g) + 1.2e+07 O3(g) → Ir(s) + 9 CO2(g) + 0.27 H2(g) + 1.8e+07 O2(g) + 7.2 H2O(g)", "route": "One closed route along that cycle's net flows, for one unit of Ir. Others run beside it, so its net reaction needn't be the balance.", "net": {"reaction": "Ir(CH2CHCH2)3(g) + 51/2 O3(g) → Ir(s) + 9 CO2(g) + 51/2 O2(g) + 15/2 H2O(g)", "electronic energy, and free energy at 200, 300 and 400 °C with each gas at 1 bar, in eV": {"rev-vdW-DF2": [-88.22, -98.45, -100.68, -102.86], "r²SCAN+rVV10": [-100.27, -110.5, -112.73, -114.9], "optB88-vdW": [-89.44, -99.66, -101.89, -104.07], "RPBE": [-91.53, -101.75, -103.99, -106.16]}, "agreement": "The functionals agree on the sign at 300 °C, where they differ by up to 12.05 eV, or 11% of its mean size.", "by_other_methods": {"about": "Enthalpy at 298 K, partly from measurement. The gases and the solid's free atoms are in each method, in Gaussians, with rev-vdW-DF2's vibrations. The atoms condense by their elements' measured enthalpies of sublimation (CRC Handbook, 2000), and a compound forms from its elements in rev-vdW-DF2. It has no spin–orbit coupling, whose lowering of a heavy atom would put deposition further downhill. No rate or simulation uses it. Against the tabulated enthalpies of 12 reductions of gaseous halides and oxides by H₂, the mean absolute error was 0.46 eV (20% of the mean size) in ωB97M-V, 0.55 (23%) in ωB97M(2) and 0.35 (15%) in CCSD(T). So ωB97M-V missed our pass mark (0.5 eV and 15%). On the 26 reactions by which the slabs' methods were checked, the mean absolute error was 0.72 eV (21% of the mean size) in ωB97M-V, 0.85 (25%) in ωB97M(2) and 0.32 (9.4%) in CCSD(T). On the 3 that burn ligands, the mean absolute error was 1.68 eV (2.7% of the mean size) in ωB97M-V, 1.68 (2.7%) in ωB97M(2) and 0.32 (2.1%) in CCSD(T) (on the 1 that gave a value). No scored case had Rh or Ir.", "enthalpy_at_25_°C_eV": {"CCSD(T)": -97.44, "ωB97M-V": -105.14, "ωB97M(2)": -103.55}}}, "doses": [{"dose": "Ir(CH2CHCH2)3", "sum": "Ir(CH2CHCH2)3(g) + 6 O* → Ir(s) + 6 H2O(g) + 3 CHC* + 3 C*", "steps": [{"step": "Ir(CH2CHCH2)3(g) → Ir(CH2CHCH2)3*", "rev-vdW-DF2": [-1.79, 0.0, 3.7, 3.6, 3.6], "r²SCAN+rVV10": [-2.21, 0.0, 3.7, 3.6, 3.6], "optB88-vdW": [-1.79, 0.0, 3.7, 3.6, 3.6], "RPBE": [-0.21, 0.0, 0.9, 0.5, 0.4]}, {"step": "Ir(CH2CHCH2)3* + O* → Ir(CH2CHCH2)2(CH2CHCH)* + OH*", "rev-vdW-DF2": [-3.85, 0.33, 10.5, 11.0, 11.3], "r²SCAN+rVV10": [-4.19, 0.27, 11.1, 11.4, 11.7], "optB88-vdW": [-3.67, 0.39, 9.9, 10.4, 10.8], "RPBE": [-2.76, 0.49, 8.8, 9.5, 10.0], "bonds_at_the_saddle": "C–H 1.33 Å, H–O 1.33 Å", "log10_prefactor": 13.8}, {"step": "Ir(CH2CHCH2)2(CH2CHCH)* → Ir(CH2CHCH2)2* + CH2CHCH*", "rev-vdW-DF2": [-0.7, 0.34, 9.8, 10.5, 10.9], "r²SCAN+rVV10": [-0.86, 0.33, 10.0, 10.6, 11.0], "optB88-vdW": [-0.66, 0.31, 10.2, 10.7, 11.2], "RPBE": [-0.7, 0.27, 10.5, 11.1, 11.4], "bonds_at_the_saddle": "Ir–C 2.60 Å", "log10_prefactor": 13.5}, {"step": "Ir(CH2CHCH2)2* → Ir(CH2CHCH2)(CH2CHCH)* + H*", "rev-vdW-DF2": [-0.43, 0.35, 10.1, 10.6, 10.9], "r²SCAN+rVV10": [-0.5, 0.31, 10.5, 10.9, 11.2], "optB88-vdW": [-0.35, 0.45, 9.1, 9.7, 10.2], "RPBE": [-0.52, 0.38, 9.8, 10.3, 10.7], "bonds_at_the_saddle": "C–H 1.52 Å", "log10_prefactor": 13.6}, {"step": "Ir(CH2CHCH2)(CH2CHCH)* → Ir(CH2CHCH2)* + CH2CHCH*", "rev-vdW-DF2": [-0.19, 0.4, 8.9, 9.7, 10.2], "r²SCAN+rVV10": [-0.32, 0.4, 8.9, 9.6, 10.1], "optB88-vdW": [-0.12, 0.38, 9.1, 9.8, 10.3], "RPBE": [0.05, 0.36, 9.3, 10.0, 10.5], "bonds_at_the_saddle": "Ir–C 2.65 Å", "log10_prefactor": 13.2}, {"step": "Ir(CH2CHCH2)* → Ir(CH2CHCH)* + H*", "rev-vdW-DF2": [-0.29, 0.31, 10.6, 11.1, 11.4], "r²SCAN+rVV10": [-0.39, 0.26, 11.1, 11.4, 11.7], "optB88-vdW": [-0.2, 0.39, 9.7, 10.3, 10.7], "RPBE": [-0.25, 0.32, 10.5, 11.0, 11.3], "bonds_at_the_saddle": "C–H 1.53 Å", "log10_prefactor": 13.8}, {"step": "Ir(CH2CHCH)* → Ir* + CH2CHCH*", "rev-vdW-DF2": [-0.09, 0.55, 7.3, 8.3, 9.0], "r²SCAN+rVV10": [-0.15, 0.61, 6.7, 7.8, 8.6], "optB88-vdW": [-0.07, 0.52, 7.6, 8.5, 9.2], "RPBE": [0.08, 0.69, 5.8, 7.1, 7.9], "bonds_at_the_saddle": "Ir–C 2.51 Å", "log10_prefactor": 13.1}, {"step": "CH2CHCH* → CHCHCH* + H*", "times": "3", "rev-vdW-DF2": [-0.57, 0.08, 12.8, 12.9, 12.9], "r²SCAN+rVV10": [-0.63, 0.07, 13.0, 13.0, 13.0], "optB88-vdW": [-0.56, 0.1, 12.6, 12.7, 12.7], "RPBE": [-0.53, 0.1, 12.6, 12.7, 12.8], "bonds_at_the_saddle": "C–H 1.47 Å", "log10_prefactor": 13.6}, {"step": "CHCHCH* → C2H2* + CH*", "times": "3", "rev-vdW-DF2": [-0.63, 0.96, 3.3, 5.0, 6.2], "r²SCAN+rVV10": [-0.71, 0.93, 3.6, 5.2, 6.4], "optB88-vdW": [-0.52, 1.0, 2.8, 4.6, 5.9], "RPBE": [-0.61, 0.99, 3.0, 4.8, 6.0], "bonds_at_the_saddle": "C–C 2.02 Å", "log10_prefactor": 13.4}, {"step": "C2H2* → CHC* + H*", "times": "3", "rev-vdW-DF2": [0.21, 0.94, 4.5, 6.1, 7.2], "r²SCAN+rVV10": [0.11, 0.92, 4.7, 6.2, 7.3], "optB88-vdW": [0.27, 1.0, 3.9, 5.6, 6.8], "RPBE": [0.26, 0.98, 4.1, 5.7, 6.9], "bonds_at_the_saddle": "C–H 1.47 Å", "log10_prefactor": 14.3}, {"step": "CH* → C* + H*", "times": "3", "rev-vdW-DF2": [0.09, 1.03, 3.5, 5.2, 6.5], "r²SCAN+rVV10": [0.01, 1.06, 3.3, 5.0, 6.3], "optB88-vdW": [0.13, 1.09, 2.9, 4.8, 6.1], "RPBE": [0.14, 1.08, 3.0, 4.8, 6.1], "bonds_at_the_saddle": "C–H 1.46 Å", "log10_prefactor": 14.3}, {"step": "Ir* → Ir(s)", "reaction_energy_eV": {"rev-vdW-DF2": -0.85, "r²SCAN+rVV10": -0.91, "optB88-vdW": -0.74, "RPBE": -0.7}}, {"step": "2 OH* → H2O* + O*", "times": "6", "rev-vdW-DF2": [0.47, 0.47, 9.8, 10.8, 11.4], "r²SCAN+rVV10": [0.59, 0.59, 8.5, 9.7, 10.6], "optB88-vdW": [0.47, 0.47, 9.8, 10.8, 11.3], "RPBE": [0.35, 0.35, 10.9, 11.2, 11.5], "bonds_at_the_saddle": "O–H 1.22 Å, H–O 1.22 Å", "log10_prefactor": 14.9}, {"step": "H2O* → H2O(g)", "times": "6", "rev-vdW-DF2": [0.56, 0.56, 9.5, 10.3, 10.9], "r²SCAN+rVV10": [0.72, 0.72, 7.8, 9.0, 9.7], "optB88-vdW": [0.56, 0.56, 9.5, 10.3, 10.9], "RPBE": [0.14, 0.14, 13.0, 13.1, 13.1], "log10_prefactor": 15.3}, {"step": "H* + O* → OH*", "times": "11", "rev-vdW-DF2": [-0.02, 0.82, 5.0, 6.5, 7.5], "r²SCAN+rVV10": [-0.02, 0.93, 3.8, 5.5, 6.7], "optB88-vdW": [-0.04, 0.86, 4.6, 6.1, 7.2], "RPBE": [-0.07, 0.84, 4.8, 6.2, 7.3], "bonds_at_the_saddle": "O–H 1.40 Å", "log10_prefactor": 13.6}]}, {"dose": "O3", "sum": "51/2 O3(g) + 3 CHC* + 3 C* → 9 CO2(g) + 51/2 O2(g) + 3/2 H2O(g) + 6 O*", "steps": [{"step": "O3(g) → O2* + O*", "times": "51/2", "note": "No minimum was found for O3*, whose pieces stand for it.", "rev-vdW-DF2": [-5.43, 0.0, 5.1, 5.0, 5.0], "r²SCAN+rVV10": [-5.93, 0.0, 5.1, 5.0, 5.0], "optB88-vdW": [-5.52, 0.0, 5.1, 5.0, 5.0], "RPBE": [-4.49, 0.0, 5.1, 5.0, 5.0]}, {"step": "O2* → O2(g)", "times": "51/2", "rev-vdW-DF2": [2.0, 2.0, -4.0, -0.4, 2.1], "r²SCAN+rVV10": [1.94, 1.94, -3.5, 0.0, 2.5], "optB88-vdW": [2.02, 2.02, -4.3, -0.6, 1.9], "RPBE": [1.32, 1.32, 3.2, 5.5, 7.1], "log10_prefactor": 17.1}, {"step": "CHC* + O* → CHCO*", "times": "3", "rev-vdW-DF2": [0.01, 1.58, -3.9, -1.0, 1.1], "r²SCAN+rVV10": [0.12, 1.69, -5.1, -1.9, 0.3], "optB88-vdW": [-0.01, 1.53, -3.4, -0.5, 1.5], "RPBE": [-0.21, 1.57, -3.9, -0.9, 1.1], "bonds_at_the_saddle": "C–O 1.89 Å", "log10_prefactor": 12.9}, {"step": "CHCO* + O* → CHC(O)O*", "times": "3", "note": "Its lowest proposed path had no saddle. Any further barrier is the height of a pose on that path over the lowest one.", "rev-vdW-DF2": [-0.08, 0.49, 8.3, 9.3, 10.1], "r²SCAN+rVV10": [-0.13, 0.49, 8.3, 9.3, 10.1], "optB88-vdW": [-0.1, 0.43, 8.9, 9.8, 10.5], "RPBE": [-0.11, 0.45, 8.7, 9.7, 10.4], "log10_prefactor": 13.6}, {"step": "CHC(O)O* + O* → CC(O)O* + OH*", "times": "3", "rev-vdW-DF2": [0.2, 0.73, 6.4, 7.6, 8.4], "r²SCAN+rVV10": [0.21, 0.77, 6.0, 7.2, 8.0], "optB88-vdW": [0.29, 0.79, 5.8, 7.0, 7.9], "RPBE": [0.06, 0.81, 5.5, 6.8, 7.7], "bonds_at_the_saddle": "C–H 1.38 Å, H–O 1.26 Å", "log10_prefactor": 14.0}, {"step": "CC(O)O* → CO2* + C*", "times": "3", "rev-vdW-DF2": [-0.49, 0.61, 7.7, 8.8, 9.6], "r²SCAN+rVV10": [-0.72, 0.63, 7.5, 8.6, 9.4], "optB88-vdW": [-0.42, 0.59, 7.9, 8.9, 9.7], "RPBE": [-0.15, 0.55, 8.3, 9.3, 10.0], "bonds_at_the_saddle": "C–C 2.05 Å", "log10_prefactor": 14.1}, {"step": "2 OH* → H2O* + O*", "times": "3/2", "values": "as above"}, {"step": "H2O* → H2O(g)", "times": "3/2", "values": "as above"}, {"step": "C* + O* → CO*", "times": "6", "rev-vdW-DF2": [-0.7, 1.42, -2.4, 0.2, 2.1], "r²SCAN+rVV10": [-0.64, 1.54, -3.7, -0.9, 1.2], "optB88-vdW": [-0.81, 1.34, -1.6, 0.9, 2.7], "RPBE": [-1.04, 1.44, -2.6, 0.1, 2.0], "bonds_at_the_saddle": "C–O 2.00 Å", "log10_prefactor": 12.7}, {"step": "CO* + O* → CO2*", "times": "6", "rev-vdW-DF2": [0.86, 0.95, 2.3, 4.0, 5.2], "r²SCAN+rVV10": [0.84, 1.04, 1.4, 3.3, 4.6], "optB88-vdW": [0.95, 1.0, 1.4, 3.2, 4.5], "RPBE": [1.14, 1.14, -0.6, 1.6, 3.1], "bonds_at_the_saddle": "C–O 1.71 Å", "log10_prefactor": 12.4}, {"step": "CO2* → CO2(g)", "times": "9", "rev-vdW-DF2": [0.3, 0.3, 13.0, 13.1, 13.1], "r²SCAN+rVV10": [0.59, 0.59, 10.5, 11.6, 12.3], "optB88-vdW": [0.24, 0.24, 13.0, 13.1, 13.1], "RPBE": [-0.64, 0.0, 13.0, 13.1, 13.1], "log10_prefactor": 15.7}]}]}, "competing_reactions": {"fastest_steps_of_each_reactant_and_ligand": {"Ir(CH2CHCH2)3*": [{"step": "Ir(CH2CHCH2)3* + O* → Ir(CH2CHCH2)2(CH2CHCH)* + OH*", "values": "as above"}, {"step": "Ir(CH2CHCH2)3* → Ir(CH2CHCH2)2(CH2CHCH)* + H*", "rev-vdW-DF2": [-3.83, 0.54, 9.1, 9.9, 10.5], "r²SCAN+rVV10": [-4.18, 0.54, 9.2, 10.0, 10.5], "optB88-vdW": [-3.63, 0.6, 8.5, 9.4, 10.1], "RPBE": [-2.69, 0.55, 9.0, 9.8, 10.4], "bonds_at_the_saddle": "C–H 1.47 Å", "log10_prefactor": 14.7}, {"step": "Ir(CH2CHCH2)3* + H* → Ir(CH2CHCH2)2* + CH3CHCH2*", "note": "Its top isn't a converged saddle, but is held where a learned potential's was.", "rev-vdW-DF2": [-3.6, 0.38, 9.0, 9.6, 10.1], "r²SCAN+rVV10": [-3.8, 0.45, 8.2, 9.0, 9.6], "optB88-vdW": [-3.58, 0.32, 9.6, 10.1, 10.5], "RPBE": [-2.82, 0.33, 9.5, 10.1, 10.5], "log10_prefactor": 13.0}, {"step": "Ir(CH2CHCH2)3* → Ir(CH2CHCH2)3(g)", "rev-vdW-DF2": [1.79, 1.79, -1.1, 2.3, 4.5], "r²SCAN+rVV10": [2.21, 2.21, -5.6, -1.5, 1.4], "optB88-vdW": [1.79, 1.79, -1.1, 2.2, 4.5], "RPBE": [0.21, 0.21, 13.0, 13.1, 13.1], "log10_prefactor": 18.0}], "CH2CHCH2*": [{"step": "CH2CHCH2* → CH2CHCH* + H*", "rev-vdW-DF2": [-0.36, 0.31, 10.9, 11.3, 11.6], "r²SCAN+rVV10": [-0.56, 0.23, 11.8, 12.0, 12.2], "optB88-vdW": [-0.23, 0.39, 10.0, 10.6, 11.0], "RPBE": [-0.2, 0.38, 10.1, 10.7, 11.0], "bonds_at_the_saddle": "C–H 1.51 Å", "log10_prefactor": 14.0}, {"step": "CH2CHCH2* + O* → CH2CHCH* + OH*", "rev-vdW-DF2": [-0.39, 0.89, 4.8, 6.1, 7.1], "r²SCAN+rVV10": [-0.58, 0.93, 4.3, 5.7, 6.8], "optB88-vdW": [-0.27, 0.96, 4.0, 5.5, 6.6], "RPBE": [-0.28, 0.98, 3.7, 5.3, 6.4], "bonds_at_the_saddle": "C–H 1.40 Å, H–O 1.22 Å", "log10_prefactor": 14.0}]}, "the_precursor_alone": {"about": "One dose and purge of the precursor on the clean face at 400 °C, in rev-vdW-DF2's simulation.", "gases_given_off_less_taken_up_per_nm2": {"H2(g)": 6.7, "Ir(CH2CHCH2)3(g)": -0.99, "C2H2(g)": 0.13}, "left_on_each_nm2": {"C*": 4.9, "CHC*": 1.3, "C2*": 0.61}, "one_of_its_routes": "Ir(CH2CHCH2)3(g) → Ir(s) + 6 H2(g) + 3 CHC* + 3 C*", "steps": [{"step": "Ir(CH2CHCH2)3(g) → Ir(CH2CHCH2)3*", "values": "as above"}, {"step": "Ir(CH2CHCH2)3* → Ir(CH2CHCH2)2(CH2CHCH)* + H*", "values": "as above"}, {"step": "Ir(CH2CHCH2)2(CH2CHCH)* → Ir(CH2CHCH2)2* + CH2CHCH*", "values": "as above"}, {"step": "Ir(CH2CHCH2)2* → Ir(CH2CHCH2)(CH2CHCH)* + H*", "values": "as above"}, {"step": "Ir(CH2CHCH2)(CH2CHCH)* → Ir(CH2CHCH2)* + CH2CHCH*", "values": "as above"}, {"step": "Ir(CH2CHCH2)* → Ir(CH2CHCH)* + H*", "values": "as above"}, {"step": "Ir(CH2CHCH)* → Ir* + CH2CHCH*", "values": "as above"}, {"step": "CH2CHCH* → CHCHCH* + H*", "times": "3", "values": "as above"}, {"step": "CHCHCH* → C2H2* + CH*", "times": "3", "values": "as above"}, {"step": "C2H2* → CHC* + H*", "times": "3", "values": "as above"}, {"step": "CH* → C* + H*", "times": "3", "values": "as above"}, {"step": "2 H* → H2*, with no saddle by assumption", "times": "6", "note": "Many starts of H2* fell apart as they relaxed on the learned potential PET-MAD, so the simulation lets it split and rejoin with no saddle, beside any path that has one. DFT didn't test that.", "reaction_energy_eV": {"rev-vdW-DF2": 1.24, "r²SCAN+rVV10": 1.51, "optB88-vdW": 1.13, "RPBE": 1.04}}, {"step": "H2* → H2(g)", "times": "6", "rev-vdW-DF2": [0.05, 0.05, 11.7, 11.6, 11.6], "r²SCAN+rVV10": [0.07, 0.07, 11.5, 11.5, 11.4], "optB88-vdW": [0.06, 0.06, 11.5, 11.5, 11.5], "RPBE": [-0.03, 0.0, 12.6, 12.3, 12.2], "log10_prefactor": 12.1}, {"step": "Ir* → Ir(s)", "values": "as above"}]}, "by_thermodynamics": {"about": "Each reactant's most favourable overall reaction by itself or with the film, whatever its rate, among the calculated solids and this network's gases, by rev-vdW-DF2's free energy at 300 °C.", "Ir(CH2CHCH2)3": {"reaction": "Ir(CH2CHCH2)3(g) → Ir(s) + 21/4 C(s) + 15/4 CH4(g)", "electronic energy, and free energy at 200, 300 and 400 °C with each gas at 1 bar, in eV": {"rev-vdW-DF2": [-5.59, -7.32, -7.64, -7.96], "r²SCAN+rVV10": [-5.74, -7.47, -7.79, -8.11], "optB88-vdW": [-5.63, -7.36, -7.69, -8.0], "RPBE": [-5.03, -6.76, -7.09, -7.4]}, "agreement": "The functionals agree on the sign at 300 °C, where they differ by up to 0.70 eV, or 9% of its mean size."}, "O3": {"reaction": "3/2 Ir(s) + O3(g) → 3/2 IrO2(s)", "electronic energy, and free energy at 200, 300 and 400 °C with each gas at 1 bar, in eV": {"rev-vdW-DF2": [-5.52, -4.38, -4.16, -3.93], "r²SCAN+rVV10": [-6.27, -5.12, -4.9, -4.68], "optB88-vdW": [-5.96, -4.81, -4.59, -4.37], "RPBE": [-4.19, -3.04, -2.82, -2.6]}, "agreement": "The functionals agree on the sign at 300 °C, where they differ by up to 2.08 eV, or 51% of its mean size."}}, "decomposition_in_the_gas": {"method": "Single points in Gaussian bases in our DFT code, on PBE0-D3(BJ) structures, for the single steps that a search with the learned potential OrbMol-v2 found likeliest. Saddles have transition-state theory's rates, and bonds that break without one a ceiling, from rejoining at every collision. The rates are for 10 Pa of the vapour in 100 Pa of N2, and are forward ones alone, so less is lost where the products rejoin. Surfaces, chains and routes of several steps aren't counted, and can be far faster. Against 5 measured rates of silanes' and aluminium alkyls' eliminations at high pressure, the rates were off by a mean factor of 18.1 in ωB97M-V, 19.8 in PBE0-D3(BJ) and 86.0 in r²SCAN-D4. As free-energy barriers, in ωB97M-V, 8 differences between them of over 0.2 eV (0.68 on average) were 29% off, and 100% had the right sign. So ωB97M-V missed our pass mark (tenfold, with differences under 50% off and 85% right in sign). No transition metal's rate was checked, nor the slowing at low pressure. These rates aren't in the simulation.", "Ir(CH2CHCH2)3": {"no_result": "It isn't given here."}, "O3": {"fastest_at_400_°C": "O3 → O2 + O", "log10 of a ceiling on the calculated channels' forward rate per second at 200, 300 and 400 °C": {"ωB97M-V": [0.5, 1.8, 2.7], "PBE0-D3(BJ)": [0.5, 1.8, 2.7], "r²SCAN-D4": [-1.4, 0.2, 1.4], "ωB97M(2)": [0.3, 1.6, 2.5], "CCSD(T)": [-1.6, 0.1, 1.3]}}}}, "simulated_growth": {"about": "Simulated every 25 °C. Growth is the metal's atoms a nm² in the last cycle, and counts from 0.15. It's unlimited, as in chemical vapour deposition, if it's over 30 or if a dose of the precursor by itself still deposits over a quarter as much after 200 to 1,900 s of it, on the shared steps, which lack any traps or routes that this cycle's add. That deposit may then still be changing, by tenfold or more. What one reactant deposits otherwise is named at about that share, and etching is a net loss of the metal. Such rates assume an endless supply of gas. Self-limited growth needn't be saturated, since the cycle may clear the residues that stop a reactant by itself. A window is where growth is self-limited, the metal's share of the deposit is within 9 at.% of the film's, the precursor doesn't go on depositing with its residues, and no foreign solid is named. One is named only if it's favoured at the end of every dose (in unlimited growth, of the precursor's), among the elements and the incomplete set of compounds, nearly all binary, that were calculated. The face also has to hold over one atom a nm² of each of its foreign elements, even if only in whole ligands, so a solid may be favoured within a window too. Of several, the one that gains most for each of its atoms is named, though another may be more stable. All four functionals put every checked deposition from a halide, a carbonyl or RuO4 too far uphill, by about half of its enthalpy's mean size, so a lack of growth, or etching, may be false even where they agree.", "doubt": "The precursor's carbon has no sink in the model's main runs, so any that stays shuts the face, and limits the growth by assumption. A lack of deposition by the precursor alone, or a window's upper end, is therefore no sign that it's stable. In the other limit, if its carbon can also become graphite with no barrier, which may be too easy, the precursor alone first goes on depositing at 150 °C in rev-vdW-DF2. Only bare C atoms and chains become graphite, so any other fragments can jam the face, and delay that by over 100 K. IrO2 or IrO3 leaves as fast as its vapour pressure in the model allows at 325 to 650 °C in rev-vdW-DF2; 500 to 650 °C in r²SCAN+rVV10; 350 to 650 °C in optB88-vdW. That rate is an upper bound, and the pressure can be several powers of ten off, so any etching, onset or end of growth there is unsure. Up to 400 °C the film is etched as IrO3 in only some functionals (375 to 400 °C in rev-vdW-DF2; 400 °C in optB88-vdW; 50 to 400 °C in RPBE), so that may be their error. At 50 °C that gas's vapour pressure is about 1e-21 Pa in rev-vdW-DF2, 1e-30 Pa in r²SCAN+rVV10, 1e-22 Pa in optB88-vdW and 1e2 Pa in RPBE. Whether rev-vdW-DF2 has a window rests on which adsorbates are assumed to crowd each other.", "rev-vdW-DF2": {"outcomes": {"50 °C": "no growth of Ir, with solid IrO2 favoured", "75 °C": "no growth of Ir, with solid C favoured", "100 °C": "no growth of Ir, with solid IrO2 favoured", "125 to 350 °C": "self-limited growth", "375 to 650 °C": "etching"}, "°C": [100, 150, 200, 250, 300, 350, 400], "Ir in a cycle": [0.058, 1.4, 1.4, 1.4, 1.4, 0.92, -5.5], "Ir from the precursor alone, with no sink for its carbon": [0, 0, 0, 0, 0, 0, 0.0057], "Ir from the precursor alone, if its residues can form solids, and its carbon graphite, with no barrier": [0, 0.18, 3.7, 39, 430, 3300, 17000], "C left in broken ligands by its first dose": [12, 11, 11, 10, 9.8, 9.3, 8.7], "at_100_°C_where_the_cycles_give_no_growth": {"left_on_each_nm2": {"O*": 13, "CHCHCH*": 3.8, "CCO*": 0.11, "IrO*": 0.064}, "most_limiting_step": "CHCHCH* → C2H2* + CH*, in the dose and purge of O3. Its barrier on the bare face is 0.96 eV. Made ten times faster both ways, it raises the growth a few cycles later from 0.058 to 1.4, the most of 28 tried that pile up no residue. Over the last 20 of 200 more cycles the mean growth is 1.4 with that haste, and 0.058 without."}}, "r²SCAN+rVV10": {"outcomes": {"50 °C": "no growth of Ir, with solid IrO2 favoured", "75 to 125 °C": "no growth of Ir, with solid C favoured", "150 °C": "self-limited growth, with solid IrO2 favoured", "175 to 550 °C": "self-limited growth", "575 to 650 °C": "etching"}, "°C": [100, 150, 200, 250, 300, 350, 400], "Ir in a cycle": [0, 1.5, 1.5, 1.5, 1.5, 1.5, 1.4], "Ir from the precursor alone, with no sink for its carbon": [0, 0, 0, 0, 0, 0, 0.0065], "Ir from the precursor alone, if its residues can form solids, and its carbon graphite, with no barrier": [0, 0.036, 1.8, 15, 170, 1500, 8800], "C left in broken ligands by its first dose": [12, 12, 12, 11, 10, 10, 9.6], "at_125_°C_where_the_cycles_give_no_growth": {"left_on_each_nm2": {"O*": 13, "CHCHCH*": 3.8, "CCO*": 1.6, "Ir(CH2CHCH2)(CH2CHCH)*": 0.086}, "most_limiting_step": "CHCHCH* → C2H2* + CH*, in the dose and purge of O3. Its barrier on the bare face is 0.93 eV. Made ten times faster both ways, it raises the growth a few cycles later from 0.0097 to 1.5, the most of 32 tried that pile up no residue. Over the last 20 of 200 more cycles the mean growth is 1.5 with that haste, and 0.0076 without."}}, "optB88-vdW": {"outcomes": {"50 to 100 °C": "no growth of Ir, with solid IrO2 favoured", "125 to 375 °C": "self-limited growth", "400 to 650 °C": "etching"}, "°C": [100, 150, 200, 250, 300, 350, 400], "Ir in a cycle": [0.015, 1.4, 1.5, 1.5, 1.5, 1.3, -0.82], "Ir from the precursor alone, with no sink for its carbon": [0, 0, 0, 0, 0, 0, 0], "Ir from the precursor alone, if its residues can form solids, and its carbon graphite, with no barrier": [0, 0.16, 3.2, 34, 380, 2900, 16000], "C left in broken ligands by its first dose": [12, 11, 11, 10, 9.9, 9.3, 8.4], "at_100_°C_where_the_cycles_give_no_growth": {"left_on_each_nm2": {"O*": 13, "CHCHCH*": 4.0}, "most_limiting_step": "CHCHCH* → C2H2* + CH*, in the dose and purge of O3. Its barrier on the bare face is 1.00 eV. Made ten times faster both ways, it raises the growth a few cycles later from 0.015 to 1.4, the most of 32 tried that pile up no residue. Over the last 20 of 200 more cycles the mean growth is 1.4 with that haste, and 0.015 without."}}, "RPBE": {"outcomes": {"50 to 650 °C": "etching"}, "°C": [100, 150, 200, 250, 300, 350, 400], "Ir in a cycle": [-1500, -16000000, -15000000, -14000000, -12000000, -11000000, -10000000], "Ir from the precursor alone, with no sink for its carbon": [0, 0, 0, 0, 0, 0, 0], "Ir from the precursor alone, if its residues can form solids, and its carbon graphite, with no barrier": [0, 0, 0, 0, 0, 0, 0], "C left in broken ligands by its first dose": [0.068, 0.13, 0.23, 0.35, 0.52, 0.74, 0.96]}, "rev-vdW-DF2, if every adsorbate crowds every other": {"50 to 125 °C": "no growth of Ir, with solid C favoured", "150 to 250 °C": "no growth of Ir, with solid IrO2 favoured", "275 to 325 °C": "no growth of Ir", "350 to 650 °C": "etching"}}, "one_simulated_cycle": {"about": "Cycle 3 of rev-vdW-DF2's simulation at 250 °C, on each nm². Only the largest amounts are given.", "doses": [{"dose": "Ir(CH2CHCH2)3", "gases_given_off_less_taken_up": {"H2O(g)": 8.3, "CO2(g)": 2.5, "Ir(CH2CHCH2)3(g)": -1.4, "H2(g)": 0.38, "CO(g)": 0.0094}, "left_after_its_purge": {"CHC*": 3.9, "C*": 2.5}}, {"dose": "O3", "gases_given_off_less_taken_up": {"O2(g)": 25000000, "O3(g)": -17000000, "CO2(g)": 10, "H2O(g)": 2.0}, "left_after_its_purge": {"O*": 13}}]}, "simulated_window_up_to_400_°C": {"rev-vdW-DF2": "125 to 350 °C", "r²SCAN+rVV10": "175 to 400 °C", "optB88-vdW": "125 to 375 °C", "RPBE": "none", "agreement": "The functionals disagree on whether there is one.", "rev-vdW-DF2, if every adsorbate crowds every other": "none", "rev-vdW-DF2, if the steps whose tops weren't found have no barrier": "125 to 350 °C", "what the precursor's own deposition leaves of each window if its carbon can also become graphite with no barrier": {"rev-vdW-DF2": "125 to 150 °C", "r²SCAN+rVV10": "175 °C", "optB88-vdW": "125 to 150 °C"}, "caveat": "Within rev-vdW-DF2's window, a long dose of the precursor by itself favours solid C. It might go on decomposing on that solid, which the model can't show, so a real window may end far lower.", "solids_within_a_cycle": "At 250 °C rev-vdW-DF2 favours solid C after Ir(CH2CHCH2)3, by 0.52 eV an atom; and IrO2 after O3, by 0.47 eV an atom. The model keeps such atoms on top, for another dose to remove, so a real film may be less pure, or that solid.", "self-limited growth, without the window's other conditions": {"rev-vdW-DF2": "125 to 350 °C", "r²SCAN+rVV10": "150 to 400 °C", "optB88-vdW": "125 to 375 °C", "RPBE": "none"}}}